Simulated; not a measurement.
{"material": "amorphous Al₀.₅Ti₀.₅O₁.₅N₀.₁₇ on 4H-SiC", "family": "amorphous insulators on GaN and silicon carbide", "design": {"channel": "4H-SiC", "host": "Ti", "guest": "Al", "share": 0.5, "nitrogen": 0.1}, "what": "one periodic stack of amorphous Al₀.₅Ti₀.₅O₁.₅N₀.₁₇ and 4H-SiC(0001), with two interfaces", "formula": "Al20Ti20C120H24N8O70Si120", "method": "Quenched from the melt with the learned potential PET-MAD, and partly relaxed in r²SCAN with the channel's inner planes held. The barriers use this stack's line-up, HSE06 edges for the channel, and dielectric-dependent PBE0 edges for the vibrating glass. The channel is two mirrored halves, whose backs are capped with hydrogen and face each other across a gap.", "check_against_measurements": {"summary": "Barriers for holes were compared with 18 photoemission values from three groups, mostly of simple oxides on GaN. A change of insulator within one group's values was 0.63 eV off, against 1.03 eV for predicting no change, but among the metal oxides alone it was hardly better than predicting no change. Barriers for electrons failed the same check (1.6 eV off, no better than no change), and oxynitrides, the interface's own dipole and the other properties are unchecked.", "properties": {"barrier for holes": {"bar": "missed, with an error in a change of 0.63 eV, where 0.5 was allowed and predicting no change gives 1.03", "least_change_taken_as_resolved": "0.65 eV"}}, "failed": {"barrier for electrons": "an error in a change of 1.63 eV, against a bar of 0.50 and 1.60 for predicting no change"}}, "known_limit": "Against 12 measured cases on GaN and SiC, ten of this method's conduction edges were within about 0.8 eV, as often high as low. MgO's was about 3 eV too low, and that of an oxide of Al and Ti 1.5 eV too high. So a change in the barrier for electrons between insulators was no better than predicting none.", "caveats": ["By our own rule, a cell is partly crystallised if its cations' strongest Bragg peak is over half a perfect crystal's. Glassy ones have 0.15 to 0.4 of it, and some lie between.", "The hybrid's gaps of these glasses can miss those of real films by about 2 eV either way. Silica's is 9.9 eV against a measured 8.9 (Afanas'ev and Stesmans, 2000), and MgO's barriers on GaN are 2.3 eV for holes and 0.1 for electrons, against a measured 1.2 and 2.8 (Supardan and colleagues, 2019)."], "why_null": "On GaN, this method put the conduction edge about 3 eV too low for MgO, and 1.5 eV too high for an oxide of Al and Ti, so it gives no barrier for electrons for insulators like those.", "against_photoemission": "This very pair wasn't compared. In the check's Al₂O₃ on 4H-SiC, the insulator's conduction edge over the channel's valence edge is 0.82 eV below one group's measured value, and the barrier for holes is 0.71 eV above one group's measured value. In the check's Al₂Hf₂O₇ on 4H-SiC, the insulator's conduction edge over the channel's valence edge is 0.24 eV below one group's measured value, and the barrier for holes is 1.01 eV above one group's measured value. Nitrogen moves the valence edge, and this design may miss by another amount.", "quench_ps": 14.4, "partly_crystallised": false, "strongest_bragg_peak_of_the_cations": 0.288, "barriers_ev": {"electrons": null, "holes": 1.983}, "r2scan_gap_at_one_k_point_ev": 0.924, "largest_force_left_ev_angstrom": 0.128, "structure_from_learned_potential": {"lattice_angstrom": [[9.228, 5.328, 0.0], [-9.228, 5.328, 0.0], [0.0, 0.0, 44.54]], "sites_fractional": [["Si", 0.997, 0.4964, 0.6153], ["Si", 0.1662, 0.8351, 0.6158], ["Si", 0.0006, 0.9972, 0.617], ["Si", 0.1633, 0.3303, 0.6149], ["Si", 0.3357, 0.6658, 0.6161], ["Si", 0.3299, 0.1657, 0.6162], ["Si", 0.4966, 0.4961, 0.6153], ["Si", 0.6649, 0.8322, 0.6142], ["Si", 0.4986, 0.9992, 0.6145], ["Si", 0.6645, 0.3319, 0.6148], ["Si", 0.8348, 0.6653, 0.6139], ["Si", 0.832, 0.1686, 0.6154], ["C", 0.1668, 0.6664, 0.6028], ["C", 0.3318, 0.9999, 0.6011], ["C", 0.1635, 0.1643, 0.6015], ["C", 0.3309, 0.498, 0.6014], ["C", 0.4988, 0.8322, 0.6006], ["C", 0.4972, 0.3311, 0.6009], ["C", 0.666, 0.6646, 0.6012], ["C", 0.8343, 0.0001, 0.6025], ["C", 0.6653, 0.1655, 0.6005], ["C", 0.8326, 0.4986, 0.6006], ["C", 0.9997, 0.8329, 0.601], ["C", 0.9995, 0.3327, 0.6006], ["Si", 0.1669, 0.6668, 0.5595], ["Si", 0.333, 0.0002, 0.5589], ["Si", 0.1659, 0.166, 0.5591], ["Si", 0.3327, 0.4995, 0.5589], ["Si", 0.4995, 0.833, 0.5586], ["Si", 0.4992, 0.3327, 0.5589], ["Si", 0.6664, 0.666, 0.5587], ["Si", 0.8339, 0.0003, 0.5593], ["Si", 0.6663, 0.1665, 0.5586], ["Si", 0.8331, 0.4996, 0.5586], ["Si", 0.0002, 0.8338, 0.5587], ["Si", 0.9999, 0.3332, 0.5586], ["C", 0.1667, 0.5, 0.5447], ["C", 0.3333, 0.8333, 0.5447], ["C", 0.1667, 1.0, 0.5447], ["C", 0.3333, 0.3333, 0.5447], ["C", 0.5, 0.6667, 0.5447], ["C", 0.5, 0.1667, 0.5447], ["C", 0.6667, 0.5, 0.5447], ["C", 0.8333, 0.8333, 0.5447], ["C", 0.6667, 1.0, 0.5447], ["C", 0.8333, 0.3333, 0.5447], ["C", 0.0, 0.6667, 0.5447], ["C", 0.0, 0.1667, 0.5447], ["Si", 0.1667, 0.5, 0.5022], ["Si", 0.3333, 0.8333, 0.5022], ["Si", 0.1667, 1.0, 0.5022], ["Si", 0.3333, 0.3333, 0.5022], ["Si", 0.5, 0.6667, 0.5022], ["Si", 0.5, 0.1667, 0.5022], ["Si", 0.6667, 0.5, 0.5022], ["Si", 0.8333, 0.8333, 0.5022], ["Si", 0.6667, 1.0, 0.5022], ["Si", 0.8333, 0.3333, 0.5022], ["Si", 0.0, 0.6667, 0.5022], ["Si", 0.0, 0.1667, 0.5022], ["C", 0.1667, 0.6667, 0.4881], ["C", 0.3333, 0.0, 0.4881], ["C", 0.1667, 0.1667, 0.4881], ["C", 0.3333, 0.5, 0.4881], ["C", 0.5, 0.8333, 0.4881], ["C", 0.5, 0.3333, 0.4881], ["C", 0.6667, 0.6667, 0.4881], ["C", 0.8333, 0.0, 0.4881], ["C", 0.6667, 0.1667, 0.4881], ["C", 0.8333, 0.5, 0.4881], ["C", 0.0, 0.8333, 0.4881], ["C", 0.0, 0.3333, 0.4881], ["Si", 0.1667, 0.6667, 0.4457], ["Si", 0.3333, 0.0, 0.4457], ["Si", 0.1667, 0.1667, 0.4457], ["Si", 0.3333, 0.5, 0.4457], ["Si", 0.5, 0.8333, 0.4457], ["Si", 0.5, 0.3333, 0.4457], ["Si", 0.6667, 0.6667, 0.4457], ["Si", 0.8333, 0.0, 0.4457], ["Si", 0.6667, 0.1667, 0.4457], ["Si", 0.8333, 0.5, 0.4457], ["Si", 0.0, 0.8333, 0.4457], ["Si", 0.0, 0.3333, 0.4457], ["C", 1.0, 0.5, 0.4317], ["C", 0.1667, 0.8333, 0.4317], ["C", 0.0, 0.0, 0.4317], ["C", 0.1667, 0.3333, 0.4317], ["C", 0.3333, 0.6667, 0.4317], ["C", 0.3333, 0.1667, 0.4317], ["C", 0.5, 0.5, 0.4317], ["C", 0.6667, 0.8333, 0.4317], ["C", 0.5, 1.0, 0.4317], ["C", 0.6667, 0.3333, 0.4317], ["C", 0.8333, 0.6667, 0.4317], ["C", 0.8333, 0.1667, 0.4317], ["Si", 1.0, 0.5, 0.3892], ["Si", 0.1667, 0.8333, 0.3892], ["Si", 0.0, 0.0, 0.3892], ["Si", 0.1667, 0.3333, 0.3892], ["Si", 0.3333, 0.6667, 0.3892], ["Si", 0.3333, 0.1667, 0.3892], ["Si", 0.5, 0.5, 0.3892], ["Si", 0.6667, 0.8333, 0.3892], ["Si", 0.5, 1.0, 0.3892], ["Si", 0.6667, 0.3333, 0.3892], ["Si", 0.8333, 0.6667, 0.3892], ["Si", 0.8333, 0.1667, 0.3892], ["C", 0.1667, 0.6667, 0.375], ["C", 0.3333, 0.0, 0.375], ["C", 0.1667, 0.1667, 0.375], ["C", 0.3333, 0.5, 0.375], ["C", 0.5, 0.8333, 0.375], ["C", 0.5, 0.3333, 0.375], ["C", 0.6667, 0.6667, 0.375], ["C", 0.8333, 0.0, 0.375], ["C", 0.6667, 0.1667, 0.375], ["C", 0.8333, 0.5, 0.375], ["C", 0.0, 0.8333, 0.375], ["C", 0.0, 0.3333, 0.375], ["H", 0.1667, 0.6667, 0.351], ["H", 0.3333, 0.0, 0.351], ["H", 0.1667, 0.1667, 0.351], ["H", 0.3333, 0.5, 0.351], ["H", 0.5, 0.8333, 0.351], ["H", 0.5, 0.3333, 0.351], ["H", 0.6667, 0.6667, 0.351], ["H", 0.8333, 0.0, 0.351], ["H", 0.6667, 0.1667, 0.351], ["H", 0.8333, 0.5, 0.351], ["H", 0.0, 0.8333, 0.351], ["H", 0.0, 0.3333, 0.351], ["Si", 0.0013, 0.5074, 0.999], ["Si", 0.1672, 0.8399, 0.9992], ["Si", 0.0016, 0.0068, 1.0], ["Si", 0.1644, 0.3336, 0.9985], ["Si", 0.3324, 0.6722, 0.0003], ["Si", 0.332, 0.1719, 0.9986], ["Si", 0.4991, 0.5075, 0.0004], ["Si", 0.6695, 0.8436, 0.0007], ["Si", 0.5036, 0.0097, 0.9986], ["Si", 0.6683, 0.3472, 0.999], ["Si", 0.836, 0.6792, 0.0012], ["Si", 0.8363, 0.1773, 0.9995], ["C", 0.1667, 0.6728, 0.014], ["C", 0.3363, 0.0062, 0.0129], ["C", 0.1666, 0.1697, 0.0144], ["C", 0.3312, 0.5035, 0.0134], ["C", 0.5016, 0.8413, 0.0134], ["C", 0.4988, 0.3391, 0.0135], ["C", 0.6664, 0.6745, 0.0146], ["C", 0.8361, 0.0082, 0.0143], ["C", 0.6678, 0.1768, 0.013], ["C", 0.8354, 0.5096, 0.0138], ["C", 0.0023, 0.8415, 0.0144], ["C", 0.0019, 0.3408, 0.0135], ["Si", 0.1663, 0.6675, 0.0563], ["Si", 0.3342, 0.0012, 0.0558], ["Si", 0.1665, 0.1669, 0.0564], ["Si", 0.3325, 0.5, 0.0561], ["Si", 0.5003, 0.835, 0.0563], ["Si", 0.4996, 0.3339, 0.0561], ["Si", 0.6665, 0.668, 0.0568], ["Si", 0.8342, 0.0016, 0.0565], ["Si", 0.6666, 0.1686, 0.0559], ["Si", 0.8338, 0.5014, 0.0563], ["Si", 0.0006, 0.8349, 0.0566], ["Si", 0.0005, 0.3346, 0.056], ["C", 0.1667, 0.5, 0.0705], ["C", 0.3333, 0.8333, 0.0705], ["C", 0.1667, 1.0, 0.0705], ["C", 0.3333, 0.3333, 0.0705], ["C", 0.5, 0.6667, 0.0705], ["C", 0.5, 0.1667, 0.0705], ["C", 0.6667, 0.5, 0.0705], ["C", 0.8333, 0.8333, 0.0705], ["C", 0.6667, 1.0, 0.0705], ["C", 0.8333, 0.3333, 0.0705], ["C", 0.0, 0.6667, 0.0705], ["C", 0.0, 0.1667, 0.0705], ["Si", 0.1667, 0.5, 0.1131], ["Si", 0.3333, 0.8333, 0.1131], ["Si", 0.1667, 1.0, 0.1131], ["Si", 0.3333, 0.3333, 0.1131], ["Si", 0.5, 0.6667, 0.1131], ["Si", 0.5, 0.1667, 0.1131], ["Si", 0.6667, 0.5, 0.1131], ["Si", 0.8333, 0.8333, 0.1131], ["Si", 0.6667, 1.0, 0.1131], ["Si", 0.8333, 0.3333, 0.1131], ["Si", 0.0, 0.6667, 0.1131], ["Si", 0.0, 0.1667, 0.1131], ["C", 0.1667, 0.6667, 0.1272], ["C", 0.3333, 0.0, 0.1272], ["C", 0.1667, 0.1667, 0.1272], ["C", 0.3333, 0.5, 0.1272], ["C", 0.5, 0.8333, 0.1272], ["C", 0.5, 0.3333, 0.1272], ["C", 0.6667, 0.6667, 0.1272], ["C", 0.8333, 0.0, 0.1272], ["C", 0.6667, 0.1667, 0.1272], ["C", 0.8333, 0.5, 0.1272], ["C", 0.0, 0.8333, 0.1272], ["C", 0.0, 0.3333, 0.1272], ["Si", 0.1667, 0.6667, 0.1696], ["Si", 0.3333, 0.0, 0.1696], ["Si", 0.1667, 0.1667, 0.1696], ["Si", 0.3333, 0.5, 0.1696], ["Si", 0.5, 0.8333, 0.1696], ["Si", 0.5, 0.3333, 0.1696], ["Si", 0.6667, 0.6667, 0.1696], ["Si", 0.8333, 0.0, 0.1696], ["Si", 0.6667, 0.1667, 0.1696], ["Si", 0.8333, 0.5, 0.1696], ["Si", 0.0, 0.8333, 0.1696], ["Si", 0.0, 0.3333, 0.1696], ["C", 1.0, 0.5, 0.1836], ["C", 0.1667, 0.8333, 0.1836], ["C", 0.0, 0.0, 0.1836], ["C", 0.1667, 0.3333, 0.1836], ["C", 0.3333, 0.6667, 0.1836], ["C", 0.3333, 0.1667, 0.1836], ["C", 0.5, 0.5, 0.1836], ["C", 0.6667, 0.8333, 0.1836], ["C", 0.5, 1.0, 0.1836], ["C", 0.6667, 0.3333, 0.1836], ["C", 0.8333, 0.6667, 0.1836], ["C", 0.8333, 0.1667, 0.1836], ["Si", 1.0, 0.5, 0.2261], ["Si", 0.1667, 0.8333, 0.2261], ["Si", 0.0, 0.0, 0.2261], ["Si", 0.1667, 0.3333, 0.2261], ["Si", 0.3333, 0.6667, 0.2261], ["Si", 0.3333, 0.1667, 0.2261], ["Si", 0.5, 0.5, 0.2261], ["Si", 0.6667, 0.8333, 0.2261], ["Si", 0.5, 1.0, 0.2261], ["Si", 0.6667, 0.3333, 0.2261], ["Si", 0.8333, 0.6667, 0.2261], ["Si", 0.8333, 0.1667, 0.2261], ["C", 0.1667, 0.6667, 0.2403], ["C", 0.3333, 0.0, 0.2403], ["C", 0.1667, 0.1667, 0.2403], ["C", 0.3333, 0.5, 0.2403], ["C", 0.5, 0.8333, 0.2403], ["C", 0.5, 0.3333, 0.2403], ["C", 0.6667, 0.6667, 0.2403], ["C", 0.8333, 0.0, 0.2403], ["C", 0.6667, 0.1667, 0.2403], ["C", 0.8333, 0.5, 0.2403], ["C", 0.0, 0.8333, 0.2403], ["C", 0.0, 0.3333, 0.2403], ["H", 0.1667, 0.6667, 0.2643], ["H", 0.3333, 0.0, 0.2643], ["H", 0.1667, 0.1667, 0.2643], ["H", 0.3333, 0.5, 0.2643], ["H", 0.5, 0.8333, 0.2643], ["H", 0.5, 0.3333, 0.2643], ["H", 0.6667, 0.6667, 0.2643], ["H", 0.8333, 0.0, 0.2643], ["H", 0.6667, 0.1667, 0.2643], ["H", 0.8333, 0.5, 0.2643], ["H", 0.0, 0.8333, 0.2643], ["H", 0.0, 0.3333, 0.2643], ["O", 0.1563, 0.3068, 0.9629], ["Al", 0.4674, 0.0395, 0.924], ["O", 0.3098, 0.3539, 0.7915], ["O", 0.9968, 0.6637, 0.6979], ["N", 0.4934, 0.4941, 0.6539], ["O", 0.1896, 0.1284, 0.7503], ["O", 0.327, 0.8356, 0.6978], ["O", 0.688, 0.8688, 0.9633], ["O", 0.5579, 0.4471, 0.8155], ["O", 0.4662, 0.1791, 0.9032], ["O", 0.1973, 0.7035, 0.8088], ["O", 0.3176, 0.8711, 0.9142], ["Ti", 0.123, 0.2021, 0.777], ["Al", 0.169, 0.1683, 0.9429], ["Ti", 0.6077, 0.6708, 0.8866], ["N", 0.6631, 0.339, 0.8536], ["O", 0.799, 0.1457, 0.8547], ["O", 0.2314, 0.279, 0.9076], ["Al", 0.4915, 0.3297, 0.6765], ["Al", 0.708, 0.03, 0.9422], ["O", 0.5715, 0.596, 0.7573], ["Al", 0.998, 0.8208, 0.6783], ["N", 0.6608, 0.3328, 0.6531], ["Ti", 0.7015, 0.7432, 0.7349], ["O", 0.5243, 0.0178, 0.9609], ["O", 0.8998, 0.6743, 0.8048], ["Al", 0.4949, 0.4335, 0.7766], ["Ti", 0.3631, 0.4492, 0.833], ["Al", 0.9062, 0.3391, 0.7701], ["O", 0.5943, 0.4627, 0.9061], ["Ti", 0.4934, 0.8457, 0.6817], ["O", 0.4981, 0.8891, 0.7981], ["Al", 0.303, 0.177, 0.8908], ["O", 0.9687, 0.5181, 0.7526], ["O", 0.1622, 0.8451, 0.9634], ["O", 0.1374, 0.8171, 0.7571], ["N", 0.5213, 0.6778, 0.7004], ["O", 0.9989, 0.5107, 0.9626], ["O", 0.9336, 0.4821, 0.8405], ["Ti", 0.5677, 0.1739, 0.7731], ["N", 0.1756, 0.5377, 0.9071], ["N", 0.3197, 0.1644, 0.6548], ["O", 0.7399, 0.193, 0.7474], ["N", 0.493, 0.9951, 0.6531], ["Al", 0.7287, 0.0132, 0.8818], ["O", 0.1696, 0.9838, 0.7009], ["O", 0.8347, 0.3306, 0.6964], ["O", 0.6645, 0.4914, 0.6958], ["O", 0.8457, 0.671, 0.6514], ["O", 0.0579, 0.401, 0.7968], ["Al", 0.244, 0.4314, 0.8895], ["Al", 0.7918, 0.2858, 0.838], ["O", 0.8298, 0.1746, 0.9633], ["Al", 0.4932, 0.2653, 0.8336], ["O", 0.8291, 0.7017, 0.9644], ["O", 0.3247, 0.3314, 0.6974], ["Al", 0.644, 0.3349, 0.8943], ["Ti", 0.8226, 0.1024, 0.7275], ["O", 0.7641, 0.2886, 0.7982], ["O", 0.0134, 0.9887, 0.6543], ["O", 0.8346, 0.1872, 0.6516], ["Ti", 0.3422, 0.5161, 0.6836], ["Ti", 0.8292, 0.4905, 0.6818], ["O", 0.7523, 0.9278, 0.7451], ["Al", 0.3249, 0.995, 0.6752], ["Ti", 0.3267, 0.8221, 0.7785], ["O", 0.317, 0.1673, 0.9622], ["Al", 0.8339, 0.8666, 0.9414], ["Al", 0.9957, 0.3324, 0.6755], ["O", 0.9821, 0.4784, 0.6518], ["Al", 0.5674, 0.8093, 0.8225], ["Ti", 0.7652, 0.5353, 0.8351], ["O", 0.5129, 0.5223, 0.9634], ["O", 0.815, 0.3825, 0.9082], ["Ti", 0.1129, 0.5248, 0.8262], ["O", 0.4854, 0.1637, 0.6961], ["O", 0.8227, 0.7871, 0.6988], ["O", 0.4267, 0.6246, 0.8199], ["O", 0.4278, 0.5131, 0.8732], ["O", 0.4945, 0.7186, 0.9109], ["O", 0.6542, 0.8199, 0.651], ["Ti", 0.1622, 0.1628, 0.6822], ["O", 0.6716, 0.3829, 0.9626], ["O", 0.8684, 0.7625, 0.7564], ["Ti", 0.6446, 0.17, 0.6774], ["O", 0.7419, 0.7183, 0.9166], ["O", 0.341, 0.2404, 0.8532], ["O", 0.0221, 0.0373, 0.7996], ["O", 0.4704, 0.1369, 0.808], ["O", 0.7397, 0.6498, 0.8577], ["O", 0.3325, 0.6784, 0.9641], ["Ti", 0.9909, 0.5171, 0.9216], ["Ti", 0.8852, 0.8465, 0.7949], ["N", 0.163, 0.4985, 0.699], ["O", 0.1855, 0.4156, 0.8498], ["O", 0.2967, 0.6911, 0.7499], ["O", 0.7213, 0.8204, 0.8056], ["O", 0.5462, 0.3179, 0.7599], ["O", 0.0131, 0.6911, 0.9121], ["O", 0.9999, 0.0047, 0.9614], ["O", 0.3968, 0.0105, 0.7548], ["O", 0.6305, 0.8416, 0.8613], ["O", 0.1632, 0.8506, 0.6527], ["Al", 0.9668, 0.6695, 0.7672], ["O", 0.9829, 0.2235, 0.7559], ["Ti", 0.6638, 0.5341, 0.9431], ["Ti", 0.3294, 0.7001, 0.9243], ["Ti", 0.6561, 0.6657, 0.6736], ["O", 0.1684, 0.0247, 0.9122], ["O", 0.9935, 0.1775, 0.6976], ["O", 0.6224, 0.0474, 0.9085], ["Ti", 0.1579, 0.6418, 0.7198], ["Al", 0.2302, 0.9926, 0.7407], ["O", 0.3548, 0.6669, 0.6529], ["Al", 0.1479, 0.8585, 0.9252], ["O", 0.8191, 0.9927, 0.9147], ["O", 0.6557, 0.01, 0.6988], ["O", 0.1504, 0.3239, 0.6525]]}, "structure_after_r2scan": {"lattice_angstrom": [[9.228, 5.328, 0.0], [-9.228, 5.328, 0.0], [0.0, 0.0, 44.54]], "sites_fractional": [["Si", 0.9964, 0.4931, 0.6154], ["Si", 0.1655, 0.831, 0.6155], ["Si", 0.9999, 0.9936, 0.617], ["Si", 0.1627, 0.3271, 0.6148], ["Si", 0.3348, 0.6624, 0.616], ["Si", 0.3297, 0.1622, 0.6161], ["Si", 0.4963, 0.493, 0.6154], ["Si", 0.6645, 0.8294, 0.6145], ["Si", 0.4981, 0.9954, 0.6147], ["Si", 0.664, 0.3284, 0.615], ["Si", 0.835, 0.6624, 0.6139], ["Si", 0.8316, 0.165, 0.6153], ["C", 0.1661, 0.663, 0.6029], ["C", 0.3315, 0.9967, 0.6012], ["C", 0.1632, 0.1615, 0.6016], ["C", 0.3304, 0.4949, 0.6015], ["C", 0.4985, 0.8292, 0.6008], ["C", 0.4971, 0.3283, 0.601], ["C", 0.666, 0.6623, 0.6015], ["C", 0.8337, 0.9971, 0.6027], ["C", 0.665, 0.1624, 0.6008], ["C", 0.8322, 0.4958, 0.6009], ["C", 0.9994, 0.83, 0.601], ["C", 0.9991, 0.3298, 0.6007], ["Si", 0.1667, 0.6661, 0.5594], ["Si", 0.3331, 0.9997, 0.5589], ["Si", 0.1658, 0.1655, 0.559], ["Si", 0.3326, 0.499, 0.5589], ["Si", 0.4995, 0.8326, 0.5586], ["Si", 0.4992, 0.3322, 0.5589], ["Si", 0.6664, 0.6656, 0.5588], ["Si", 0.8338, 0.9997, 0.5593], ["Si", 0.6662, 0.1659, 0.5587], ["Si", 0.833, 0.4991, 0.5586], ["Si", 0.0001, 0.8332, 0.5587], ["Si", 0.9999, 0.3327, 0.5586], ["C", 0.1667, 0.5, 0.5447], ["C", 0.3333, 0.8333, 0.5447], ["C", 0.1667, 1.0, 0.5447], ["C", 0.3333, 0.3333, 0.5447], ["C", 0.5, 0.6667, 0.5447], ["C", 0.5, 0.1667, 0.5447], ["C", 0.6667, 0.5, 0.5447], ["C", 0.8333, 0.8333, 0.5447], ["C", 0.6667, 1.0, 0.5447], ["C", 0.8333, 0.3333, 0.5447], ["C", 0.0, 0.6667, 0.5447], ["C", 0.0, 0.1667, 0.5447], ["Si", 0.1667, 0.5, 0.5022], ["Si", 0.3333, 0.8333, 0.5022], ["Si", 0.1667, 1.0, 0.5022], ["Si", 0.3333, 0.3333, 0.5022], ["Si", 0.5, 0.6667, 0.5022], ["Si", 0.5, 0.1667, 0.5022], ["Si", 0.6667, 0.5, 0.5022], ["Si", 0.8333, 0.8333, 0.5022], ["Si", 0.6667, 1.0, 0.5022], ["Si", 0.8333, 0.3333, 0.5022], ["Si", 0.0, 0.6667, 0.5022], ["Si", 0.0, 0.1667, 0.5022], ["C", 0.1667, 0.6667, 0.4881], ["C", 0.3333, 0.0, 0.4881], ["C", 0.1667, 0.1667, 0.4881], ["C", 0.3333, 0.5, 0.4881], ["C", 0.5, 0.8333, 0.4881], ["C", 0.5, 0.3333, 0.4881], ["C", 0.6667, 0.6667, 0.4881], ["C", 0.8333, 0.0, 0.4881], ["C", 0.6667, 0.1667, 0.4881], ["C", 0.8333, 0.5, 0.4881], ["C", 0.0, 0.8333, 0.4881], ["C", 0.0, 0.3333, 0.4881], ["Si", 0.1667, 0.6667, 0.4457], ["Si", 0.3333, 0.0, 0.4457], ["Si", 0.1667, 0.1667, 0.4457], ["Si", 0.3333, 0.5, 0.4457], ["Si", 0.5, 0.8333, 0.4457], ["Si", 0.5, 0.3333, 0.4457], ["Si", 0.6667, 0.6667, 0.4457], ["Si", 0.8333, 0.0, 0.4457], ["Si", 0.6667, 0.1667, 0.4457], ["Si", 0.8333, 0.5, 0.4457], ["Si", 0.0, 0.8333, 0.4457], ["Si", 0.0, 0.3333, 0.4457], ["C", 1.0, 0.5, 0.4317], ["C", 0.1667, 0.8333, 0.4317], ["C", 0.0, 0.0, 0.4317], ["C", 0.1667, 0.3333, 0.4317], ["C", 0.3333, 0.6667, 0.4317], ["C", 0.3333, 0.1667, 0.4317], ["C", 0.5, 0.5, 0.4317], ["C", 0.6667, 0.8333, 0.4317], ["C", 0.5, 1.0, 0.4317], ["C", 0.6667, 0.3333, 0.4317], ["C", 0.8333, 0.6667, 0.4317], ["C", 0.8333, 0.1667, 0.4317], ["Si", 1.0, 0.5, 0.3892], ["Si", 0.1667, 0.8333, 0.3892], ["Si", 0.0, 0.0, 0.3892], ["Si", 0.1667, 0.3333, 0.3892], ["Si", 0.3333, 0.6667, 0.3892], ["Si", 0.3333, 0.1667, 0.3892], ["Si", 0.5, 0.5, 0.3892], ["Si", 0.6667, 0.8333, 0.3892], ["Si", 0.5, 1.0, 0.3892], ["Si", 0.6667, 0.3333, 0.3892], ["Si", 0.8333, 0.6667, 0.3892], ["Si", 0.8333, 0.1667, 0.3892], ["C", 0.1667, 0.6667, 0.375], ["C", 0.3333, 0.0, 0.375], ["C", 0.1667, 0.1667, 0.375], ["C", 0.3333, 0.5, 0.375], ["C", 0.5, 0.8333, 0.375], ["C", 0.5, 0.3333, 0.375], ["C", 0.6667, 0.6667, 0.375], ["C", 0.8333, 0.0, 0.375], ["C", 0.6667, 0.1667, 0.375], ["C", 0.8333, 0.5, 0.375], ["C", 0.0, 0.8333, 0.375], ["C", 0.0, 0.3333, 0.375], ["H", 0.1667, 0.6667, 0.351], ["H", 0.3333, 0.0, 0.351], ["H", 0.1667, 0.1667, 0.351], ["H", 0.3333, 0.5, 0.351], ["H", 0.5, 0.8333, 0.351], ["H", 0.5, 0.3333, 0.351], ["H", 0.6667, 0.6667, 0.351], ["H", 0.8333, 0.0, 0.351], ["H", 0.6667, 0.1667, 0.351], ["H", 0.8333, 0.5, 0.351], ["H", 0.0, 0.8333, 0.351], ["H", 0.0, 0.3333, 0.351], ["Si", 0.0016, 0.5035, 0.9997], ["Si", 0.1672, 0.8362, 0.9994], ["Si", 0.0015, 0.0034, 0.0005], ["Si", 0.1646, 0.3307, 0.9988], ["Si", 0.3326, 0.6689, 0.0006], ["Si", 0.3317, 0.1684, 0.999], ["Si", 0.5001, 0.5042, 0.0008], ["Si", 0.6695, 0.8398, 0.001], ["Si", 0.5035, 0.0061, 0.9988], ["Si", 0.6686, 0.3429, 0.9998], ["Si", 0.8362, 0.6755, 0.0018], ["Si", 0.8358, 0.1733, 0.9996], ["C", 0.1671, 0.6699, 0.014], ["C", 0.3361, 0.0031, 0.0129], ["C", 0.1667, 0.1673, 0.0146], ["C", 0.3319, 0.5009, 0.0133], ["C", 0.5016, 0.838, 0.0133], ["C", 0.499, 0.3358, 0.0137], ["C", 0.6667, 0.6715, 0.0147], ["C", 0.8358, 0.0051, 0.0144], ["C", 0.6679, 0.1734, 0.0131], ["C", 0.836, 0.5066, 0.014], ["C", 0.0027, 0.8385, 0.0146], ["C", 0.0018, 0.3372, 0.0137], ["Si", 0.1665, 0.667, 0.0563], ["Si", 0.3341, 0.0006, 0.0558], ["Si", 0.1664, 0.1664, 0.0565], ["Si", 0.3325, 0.4994, 0.0561], ["Si", 0.5002, 0.8343, 0.0563], ["Si", 0.4994, 0.3332, 0.0562], ["Si", 0.6664, 0.6675, 0.0569], ["Si", 0.8342, 0.0011, 0.0566], ["Si", 0.6665, 0.168, 0.056], ["Si", 0.8339, 0.501, 0.0564], ["Si", 0.0007, 0.8344, 0.0567], ["Si", 0.0004, 0.3338, 0.0561], ["C", 0.1667, 0.5, 0.0705], ["C", 0.3333, 0.8333, 0.0705], ["C", 0.1667, 1.0, 0.0705], ["C", 0.3333, 0.3333, 0.0705], ["C", 0.5, 0.6667, 0.0705], ["C", 0.5, 0.1667, 0.0705], ["C", 0.6667, 0.5, 0.0705], ["C", 0.8333, 0.8333, 0.0705], ["C", 0.6667, 1.0, 0.0705], ["C", 0.8333, 0.3333, 0.0705], ["C", 0.0, 0.6667, 0.0705], ["C", 0.0, 0.1667, 0.0705], ["Si", 0.1667, 0.5, 0.1131], ["Si", 0.3333, 0.8333, 0.1131], ["Si", 0.1667, 1.0, 0.1131], ["Si", 0.3333, 0.3333, 0.1131], ["Si", 0.5, 0.6667, 0.1131], ["Si", 0.5, 0.1667, 0.1131], ["Si", 0.6667, 0.5, 0.1131], ["Si", 0.8333, 0.8333, 0.1131], ["Si", 0.6667, 1.0, 0.1131], ["Si", 0.8333, 0.3333, 0.1131], ["Si", 0.0, 0.6667, 0.1131], ["Si", 0.0, 0.1667, 0.1131], ["C", 0.1667, 0.6667, 0.1272], ["C", 0.3333, 0.0, 0.1272], ["C", 0.1667, 0.1667, 0.1272], ["C", 0.3333, 0.5, 0.1272], ["C", 0.5, 0.8333, 0.1272], ["C", 0.5, 0.3333, 0.1272], ["C", 0.6667, 0.6667, 0.1272], ["C", 0.8333, 0.0, 0.1272], ["C", 0.6667, 0.1667, 0.1272], ["C", 0.8333, 0.5, 0.1272], ["C", 0.0, 0.8333, 0.1272], ["C", 0.0, 0.3333, 0.1272], ["Si", 0.1667, 0.6667, 0.1696], ["Si", 0.3333, 0.0, 0.1696], ["Si", 0.1667, 0.1667, 0.1696], ["Si", 0.3333, 0.5, 0.1696], ["Si", 0.5, 0.8333, 0.1696], ["Si", 0.5, 0.3333, 0.1696], ["Si", 0.6667, 0.6667, 0.1696], ["Si", 0.8333, 0.0, 0.1696], ["Si", 0.6667, 0.1667, 0.1696], ["Si", 0.8333, 0.5, 0.1696], ["Si", 0.0, 0.8333, 0.1696], ["Si", 0.0, 0.3333, 0.1696], ["C", 1.0, 0.5, 0.1836], ["C", 0.1667, 0.8333, 0.1836], ["C", 0.0, 0.0, 0.1836], ["C", 0.1667, 0.3333, 0.1836], ["C", 0.3333, 0.6667, 0.1836], ["C", 0.3333, 0.1667, 0.1836], ["C", 0.5, 0.5, 0.1836], ["C", 0.6667, 0.8333, 0.1836], ["C", 0.5, 1.0, 0.1836], ["C", 0.6667, 0.3333, 0.1836], ["C", 0.8333, 0.6667, 0.1836], ["C", 0.8333, 0.1667, 0.1836], ["Si", 1.0, 0.5, 0.2261], ["Si", 0.1667, 0.8333, 0.2261], ["Si", 0.0, 0.0, 0.2261], ["Si", 0.1667, 0.3333, 0.2261], ["Si", 0.3333, 0.6667, 0.2261], ["Si", 0.3333, 0.1667, 0.2261], ["Si", 0.5, 0.5, 0.2261], ["Si", 0.6667, 0.8333, 0.2261], ["Si", 0.5, 1.0, 0.2261], ["Si", 0.6667, 0.3333, 0.2261], ["Si", 0.8333, 0.6667, 0.2261], ["Si", 0.8333, 0.1667, 0.2261], ["C", 0.1667, 0.6667, 0.2403], ["C", 0.3333, 0.0, 0.2403], ["C", 0.1667, 0.1667, 0.2403], ["C", 0.3333, 0.5, 0.2403], ["C", 0.5, 0.8333, 0.2403], ["C", 0.5, 0.3333, 0.2403], ["C", 0.6667, 0.6667, 0.2403], ["C", 0.8333, 0.0, 0.2403], ["C", 0.6667, 0.1667, 0.2403], ["C", 0.8333, 0.5, 0.2403], ["C", 0.0, 0.8333, 0.2403], ["C", 0.0, 0.3333, 0.2403], ["H", 0.1667, 0.6667, 0.2643], ["H", 0.3333, 0.0, 0.2643], ["H", 0.1667, 0.1667, 0.2643], ["H", 0.3333, 0.5, 0.2643], ["H", 0.5, 0.8333, 0.2643], ["H", 0.5, 0.3333, 0.2643], ["H", 0.6667, 0.6667, 0.2643], ["H", 0.8333, 0.0, 0.2643], ["H", 0.6667, 0.1667, 0.2643], ["H", 0.8333, 0.5, 0.2643], ["H", 0.0, 0.8333, 0.2643], ["H", 0.0, 0.3333, 0.2643], ["O", 0.1564, 0.3032, 0.9631], ["Al", 0.4653, 0.0203, 0.9239], ["O", 0.3076, 0.332, 0.7915], ["O", 0.9958, 0.6553, 0.6982], ["N", 0.4928, 0.4875, 0.6542], ["O", 0.1931, 0.1072, 0.7511], ["O", 0.3256, 0.8244, 0.6983], ["O", 0.6893, 0.8616, 0.9634], ["O", 0.5545, 0.4218, 0.8154], ["O", 0.4661, 0.1643, 0.9043], ["O", 0.1959, 0.6823, 0.8088], ["O", 0.3162, 0.8505, 0.9145], ["Ti", 0.1229, 0.1797, 0.777], ["Al", 0.1675, 0.1621, 0.9441], ["Ti", 0.6092, 0.6461, 0.8869], ["N", 0.6609, 0.3167, 0.854], ["O", 0.7971, 0.1234, 0.8549], ["O", 0.2275, 0.2586, 0.9078], ["Al", 0.4925, 0.3231, 0.676], ["Al", 0.7107, 0.0221, 0.9422], ["O", 0.5722, 0.5766, 0.7574], ["Al", 0.9992, 0.8131, 0.6778], ["N", 0.6583, 0.3252, 0.6535], ["Ti", 0.7033, 0.727, 0.7353], ["O", 0.5249, 0.012, 0.9611], ["O", 0.9005, 0.6524, 0.8043], ["Al", 0.4923, 0.4125, 0.7766], ["Ti", 0.3609, 0.4269, 0.8333], ["Al", 0.9056, 0.3184, 0.77], ["O", 0.6016, 0.4548, 0.906], ["Ti", 0.4918, 0.8365, 0.6812], ["O", 0.4968, 0.8649, 0.7989], ["Al", 0.2985, 0.1542, 0.8914], ["O", 0.9673, 0.4975, 0.7528], ["O", 0.1604, 0.8364, 0.9636], ["O", 0.1374, 0.797, 0.7565], ["N", 0.5178, 0.6679, 0.7002], ["O", 0.9992, 0.5017, 0.9631], ["O", 0.9308, 0.4583, 0.841], ["Ti", 0.5677, 0.1533, 0.7734], ["N", 0.1741, 0.5171, 0.9078], ["N", 0.321, 0.1592, 0.6549], ["O", 0.7419, 0.176, 0.7473], ["N", 0.491, 0.9882, 0.6536], ["Al", 0.7284, 0.9919, 0.882], ["O", 0.1699, 0.9734, 0.7007], ["O", 0.8323, 0.3238, 0.6965], ["O", 0.6639, 0.4848, 0.6962], ["O", 0.8463, 0.6662, 0.6516], ["O", 0.0546, 0.3787, 0.7972], ["Al", 0.2423, 0.4115, 0.8895], ["Al", 0.7892, 0.2627, 0.8381], ["O", 0.8288, 0.1677, 0.9635], ["Al", 0.4898, 0.2413, 0.8339], ["O", 0.829, 0.6959, 0.9647], ["O", 0.3222, 0.3225, 0.6979], ["Al", 0.6435, 0.3197, 0.8948], ["Ti", 0.8222, 0.0846, 0.7268], ["O", 0.7631, 0.2671, 0.7983], ["O", 0.0133, 0.983, 0.6544], ["O", 0.8336, 0.181, 0.6518], ["Ti", 0.3398, 0.5055, 0.683], ["Ti", 0.828, 0.4843, 0.6817], ["O", 0.7517, 0.911, 0.7455], ["Al", 0.3248, 0.9881, 0.6746], ["Ti", 0.3273, 0.8009, 0.7787], ["O", 0.3155, 0.1627, 0.9627], ["Al", 0.8359, 0.8589, 0.9417], ["Al", 0.9924, 0.3243, 0.6751], ["O", 0.9797, 0.4715, 0.6519], ["Al", 0.5698, 0.7879, 0.8229], ["Ti", 0.7618, 0.5102, 0.8341], ["O", 0.5183, 0.5173, 0.9637], ["O", 0.8113, 0.3598, 0.9093], ["Ti", 0.1093, 0.5035, 0.8263], ["O", 0.4861, 0.1557, 0.6965], ["O", 0.8214, 0.7766, 0.6992], ["O", 0.4318, 0.6031, 0.8204], ["O", 0.4246, 0.4859, 0.873], ["O", 0.4903, 0.6858, 0.911], ["O", 0.6532, 0.8156, 0.6515], ["Ti", 0.1623, 0.1565, 0.6816], ["O", 0.6749, 0.3786, 0.9632], ["O", 0.8694, 0.7451, 0.7566], ["Ti", 0.6447, 0.1632, 0.6777], ["O", 0.7487, 0.7117, 0.9159], ["O", 0.337, 0.2145, 0.8535], ["O", 0.0248, 0.0173, 0.8003], ["O", 0.472, 0.1135, 0.8085], ["O", 0.7409, 0.6251, 0.857], ["O", 0.3325, 0.6706, 0.9641], ["Ti", 0.9882, 0.4954, 0.9224], ["Ti", 0.8879, 0.8262, 0.7955], ["N", 0.1616, 0.4876, 0.6989], ["O", 0.1836, 0.397, 0.85], ["O", 0.2965, 0.6717, 0.75], ["O", 0.7237, 0.8004, 0.8058], ["O", 0.5455, 0.2967, 0.7605], ["O", 0.0115, 0.6689, 0.9129], ["O", 0.0003, 0.9998, 0.9619], ["O", 0.397, 0.9891, 0.7552], ["O", 0.6322, 0.8187, 0.8619], ["O", 0.1628, 0.8441, 0.6526], ["Al", 0.9667, 0.6497, 0.7665], ["O", 0.9815, 0.2005, 0.7563], ["Ti", 0.6688, 0.5273, 0.9437], ["Ti", 0.3302, 0.6809, 0.9242], ["Ti", 0.654, 0.6602, 0.6734], ["O", 0.1662, 0.0022, 0.9117], ["O", 0.9925, 0.1691, 0.6976], ["O", 0.6164, 0.0209, 0.9084], ["Ti", 0.1601, 0.6329, 0.7193], ["Al", 0.2325, 0.9727, 0.74], ["O", 0.354, 0.6612, 0.653], ["Al", 0.1464, 0.8384, 0.9253], ["O", 0.8239, 0.9852, 0.9152], ["O", 0.6542, 0.0004, 0.6989], ["O", 0.15, 0.3181, 0.6527]]}, "definitions": "The barrier for holes is the channel's valence edge less the insulator's, and that for electrons is the insulator's conduction edge less the channel's. By our own rule, the glass's valence edge passes over one filled level for every 20 anions, which in oxides usually puts it 0.2 to 0.7 eV under the highest, and with nitrogen can put it further. Its conduction edge passes over up to as many empty levels that are spread over fewer than ten atoms.", "run_times": ["r²SCAN and HSE06 on the channel's crystal (8 atoms): 8 s on 16 vCPUs (Intel Xeon).", "melt, quench and vibrations of the glass with PET-MAD, 6 runs (112 atoms): 2,227 to 2,305 s each on 4 vCPUs (AMD EPYC).", "r²SCAN relaxation of the glass in the DFT code, 6 runs (112 atoms): 220 to 938 s each on 16 vCPUs (AMD EPYC).", "levels of the glass in the DFT code, once with HSE06 and twice with dielectric-dependent PBE0, 6 runs (112 atoms): 280 to 652 s each on 16 vCPUs (AMD EPYC).", "melt and quench of the insulator on the channel with PET-MAD, 10 runs (286 atoms): 1,149 to 1,567 s each on 16 vCPUs (AMD EPYC).", "r²SCAN relaxation of the stack in the DFT code, 10 runs (382 atoms): 192 to 614 s each on 16 vCPUs (Intel Xeon)."]}